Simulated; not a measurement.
{"material": "monolayer arsenene on TaN(110)", "family": "contacts to monolayer semiconductors", "design": {"channel": "arsenene", "contact": "TaN", "face": "(110)"}, "system": "monolayer arsenene on TaN(110)", "channel": "arsenene", "contact": "TaN", "contact_structure": "rock salt", "contact_face": "(110)", "method": "One unstrained sheet on a slab of the contact, relaxed in r²SCAN+rVV10 by our DFT code, with 0.1 eV of Gaussian smearing, from a structure that the learned potential PET-MAD had chosen and relaxed. The free sheet's HSE06 band edges, with spin–orbit shifts from r²SCAN in VASP, are placed by the electrostatic potential at the sheet's innermost atoms. The values are the cells' weighted mean.", "check_against_measurements": {"summary": "Against published spectra of 18 monolayers on clean conductors (such as those of Bruix et al.), hole barriers were 0.20 eV off (root mean square, and 0.64 at worst), and the change from one channel to another 0.13 eV off, while three monolayer transistors' electron barriers (Xing et al. and Liu et al.) were 0.16 to 0.63 eV under the calculated ones. The change from one contact to another is much less sure: in those spectra it was 0.23 eV off, no better than predicting no change (0.20), and in devices, mostly of thicker flakes that were calculated as one sheet, it was 0.34 eV off against 0.42, a gain that rests on one laboratory's series, with only 5 of 14 large calculated changes measured at half their size or more. One more measured contact gave no result, as its relaxation didn't settle. A later comparison, with one spectrum each of MoSSe, WSSe, PtTe₂, phosphorene, arsenene and PbI₂ (such as that of Sakano et al.), was worse: their hole barriers were 0.38 eV off (0.73 for phosphorene), and a change of channel 0.41 eV, against 0.73 for predicting none. Beyond those, only the dichalcogenides of Mo and W, PtSe₂, InSe and GaSe were compared. The other properties, the metallic compounds and most of the other contacts weren't.", "properties": {"electron barrier": {"bar": "missed, with an error of 0.23 eV in a change of contact in spectra, against 0.20 for predicting no change, though it met the bar in devices and, over all the spectra, for a change of channel", "least_change_taken_as_resolved": "0.45 eV"}, "hole barrier": {"bar": "missed, with an error of 0.23 eV in a change of contact in spectra, against 0.20 for predicting no change, though it met the bar in devices and, over all the spectra, for a change of channel", "least_change_taken_as_resolved": "0.45 eV"}}, "failed": {"a barrier's change between two contacts, against spectra": "an error in a change of 0.23 eV, against a bar of 0.40 and 0.20 for predicting no change, though it beat that against devices"}}, "limits": "This is an ideal, clean and static contact to an undoped sheet, unlike a metal that is evaporated straight onto one. The free sheet's edges are moved rigidly, which leaves out the contact's screening of the gap and the mixing of their states. Barriers read from transistors can be far lower. Only pure Fe, Co and Ni have spin, and no charge density wave is looked for. The sheet can shift one thin slab's work function by up to about 0.3 eV.", "notes": ["a spacing that is marked as unreliable counted the atoms within 0.9 Å of the sheet's lowest, and the one beside it is of its whole lowest plane"], "caution": "Some of these results are doubtful; see the notes after them.", "definitions": "The electron barrier is the sheet's conduction edge less the Fermi level, and the hole barrier the Fermi level less its valence edge. The spacing is between the two facing planes of atoms. The work of separation parts the two without letting either relax.", "free_sheet": {"structure": "buckled honeycomb", "lattice_A": [3.559, 3.559], "ionisation_energy_eV": 5.683, "electron_affinity_eV": 3.578}, "values": {"electron_barrier_eV": 1.158, "hole_barrier_eV": 0.947, "work_function_of_slab_underside_eV": 4.568, "vacuum_level_change_on_adding_sheet_eV": 0.002, "rigid_work_of_separation_J_per_m2": 2.85, "spacing_between_outer_planes_A": 2.363}, "cells": [{"contact_thickness": "6 planes", "contact_strains": [0.0142, -0.0063], "area_A2": 54.86, "weight": 0.5, "values": {"electron_barrier_eV": 1.096, "hole_barrier_eV": 1.009, "work_function_of_slab_underside_eV": 4.592, "vacuum_level_change_on_adding_sheet_eV": -0.095, "rigid_work_of_separation_J_per_m2": 2.895, "spacing_between_outer_planes_A": 2.36}, "largest_force_eV_per_A": 0.024, "structure_from_learned_potential": {"cell_A": [[0.0, 6.165, 0.0], [-8.899, -3.083, 0.0], [0.0, 0.0, 26.045]], "symbols": ["As", "As", "As", "As", "As", "As", "As", "As", "As", "As", "Ta", "Ta", "Ta", "Ta", "N", "N", "N", "N", "Ta", "Ta", "Ta", "Ta", "N", "N", "N", "N", "Ta", "Ta", "Ta", "Ta", "N", "N", "N", "N", "Ta", "Ta", "Ta", "Ta", "N", "N", "N", "N", "Ta", "Ta", "Ta", "Ta", "N", "N", "N", "N", "Ta", "Ta", "Ta", "Ta", "N", "N", "N", "N"], "positions_A": [[-15.454, 4.266, 17.62], [-13.52, 4.591, 19.034], [-12.288, 4.668, 16.936], [-10.073, 5.677, 18.27], [-13.486, 7.667, 16.779], [-11.917, 8.764, 18.252], [-8.511, 4.583, 16.769], [-6.555, 4.963, 18.166], [-9.715, 7.737, 16.955], [-8.485, 7.673, 19.045], [0.001, -0.034, 14.714], [-4.322, 0.012, 14.668], [0.082, 3.105, 14.677], [-4.22, 3.046, 14.729], [-2.086, 0.003, 14.648], [-6.501, 0.004, 14.64], [-2.043, 3.086, 14.665], [-6.456, 3.071, 14.633], [-6.361, 1.543, 13.267], [-1.934, 4.62, 13.214], [-6.374, -1.558, 13.283], [-1.921, 1.544, 13.22], [0.327, 4.646, 13.202], [-4.138, -1.568, 13.238], [0.337, 1.513, 13.239], [-4.117, 1.564, 13.176], [-4.449, 0.0, 11.688], [0.0, 3.082, 11.688], [-4.449, 3.082, 11.688], [0.0, 0.0, 11.688], [-6.674, 0.0, 11.624], [-2.225, 3.082, 11.624], [-6.674, 3.082, 11.624], [-2.225, 0.0, 11.624], [-2.225, 4.624, 10.102], [-6.674, -1.541, 10.102], [-2.225, 1.541, 10.102], [-6.674, 1.541, 10.102], [-4.449, -1.541, 10.068], [0.0, 1.541, 10.068], [-4.449, 1.541, 10.068], [0.0, 4.624, 10.068], [0.0, 3.082, 8.386], [-4.449, 3.082, 8.386], [0.0, 0.0, 8.386], [-4.449, 0.0, 8.386], [-2.225, 3.082, 8.59], [-6.674, 3.082, 8.59], [-2.225, 0.0, 8.59], [-6.674, 0.0, 8.59], [-6.674, -1.541, 7.139], [-2.225, 1.541, 7.139], [-6.674, 1.541, 7.139], [-2.225, 4.624, 7.139], [0.0, 1.541, 7.0], [-4.449, 1.541, 7.0], [0.0, 4.624, 7.0], [-4.449, -1.541, 7.0]]}, "structure_after_dft": {"cell_A": [[0.0, 6.165, 0.0], [-8.899, -3.083, 0.0], [0.0, 0.0, 26.045]], "symbols": ["As", "As", "As", "As", "As", "As", "As", "As", "As", "As", "Ta", "Ta", "Ta", "Ta", "N", "N", "N", "N", "Ta", "Ta", "Ta", "Ta", "N", "N", "N", "N", "Ta", "Ta", "Ta", "Ta", "N", "N", "N", "N", "Ta", "Ta", "Ta", "Ta", "N", "N", "N", "N", "Ta", "Ta", "Ta", "Ta", "N", "N", "N", "N", "Ta", "Ta", "Ta", "Ta", "N", "N", "N", "N"], "positions_A": [[-15.539, 4.328, 17.57], [-13.565, 4.651, 18.961], [-12.302, 4.647, 16.91], [-10.085, 5.647, 18.382], [-13.643, 7.653, 16.765], [-12.053, 8.729, 18.241], [-8.57, 4.58, 16.795], [-6.645, 5.042, 18.187], [-9.873, 7.67, 16.939], [-8.611, 7.706, 18.992], [0.044, -0.003, 14.679], [-4.401, -0.016, 14.652], [0.075, 3.09, 14.654], [-4.367, 3.083, 14.683], [-2.103, -0.005, 14.603], [-6.551, 0.007, 14.603], [-2.078, 3.095, 14.6], [-6.539, 3.099, 14.615], [-6.331, 1.563, 13.279], [-1.887, 4.639, 13.208], [-6.354, -1.528, 13.224], [-1.895, 1.546, 13.259], [0.388, 4.647, 13.222], [-4.064, -1.566, 13.246], [0.395, 1.522, 13.239], [-4.046, 1.561, 13.201], [-4.449, 0.0, 11.768], [0.0, 3.082, 11.768], [-4.449, 3.082, 11.768], [0.0, 0.0, 11.768], [-6.674, 0.0, 11.54], [-2.225, 3.082, 11.54], [-6.674, 3.082, 11.54], [-2.225, 0.0, 11.54], [-2.225, 4.624, 9.997], [-6.674, -1.541, 9.997], [-2.225, 1.541, 9.997], [-6.674, 1.541, 9.997], [-4.449, -1.541, 10.183], [0.0, 1.541, 10.183], [-4.449, 1.541, 10.183], [0.0, 4.624, 10.183], [0.0, 3.082, 8.486], [-4.449, 3.082, 8.486], [0.0, 0.0, 8.486], [-4.449, 0.0, 8.486], [-2.225, 3.082, 8.461], [-6.674, 3.082, 8.461], [-2.225, 0.0, 8.461], [-6.674, 0.0, 8.461], [-6.674, -1.541, 7.134], [-2.225, 1.541, 7.134], [-6.674, 1.541, 7.134], [-2.225, 4.624, 7.134], [0.0, 1.541, 7.044], [-4.449, 1.541, 7.044], [0.0, 4.624, 7.044], [-4.449, -1.541, 7.044]]}}, {"contact_thickness": "7 planes", "contact_strains": [0.0142, -0.0063], "area_A2": 54.86, "weight": 0.5, "values": {"electron_barrier_eV": 1.22, "hole_barrier_eV": 0.885, "work_function_of_slab_underside_eV": 4.543, "vacuum_level_change_on_adding_sheet_eV": 0.1, "rigid_work_of_separation_J_per_m2": 2.804, "spacing_between_outer_planes_A": 2.366}, "largest_force_eV_per_A": 0.023, "structure_from_learned_potential": {"cell_A": [[0.0, 6.165, 0.0], [-8.899, -3.083, 0.0], [0.0, 0.0, 27.687]], "symbols": ["As", "As", "As", "As", "As", "As", "As", "As", "As", "As", "Ta", "Ta", "Ta", "Ta", "N", "N", "N", "N", "Ta", "Ta", "Ta", "Ta", "N", "N", "N", "N", "Ta", "Ta", "Ta", "Ta", "N", "N", "N", "N", "Ta", "Ta", "Ta", "Ta", "N", "N", "N", "N", "Ta", "Ta", "Ta", "Ta", "N", "N", "N", "N", "Ta", "Ta", "Ta", "Ta", "N", "N", "N", "N", "Ta", "Ta", "Ta", "Ta", "N", "N", "N", "N"], "positions_A": [[-8.682, 1.52, 18.368], [-6.679, 1.848, 19.732], [-4.677, 1.526, 18.365], [-3.136, 2.593, 19.902], [-6.682, 4.253, 19.26], [-4.764, 4.583, 20.687], [-0.946, 1.583, 18.606], [0.301, 1.507, 20.684], [-3.517, 4.68, 18.61], [-1.325, 5.671, 19.907], [-0.122, 0.014, 16.269], [-4.237, -0.045, 16.348], [-0.222, 3.04, 16.346], [-4.338, 3.098, 16.266], [-2.185, -0.0, 16.4], [-6.676, -0.006, 16.254], [-2.272, 3.082, 16.393], [-6.682, 3.084, 16.252], [-6.676, 1.526, 14.983], [-2.205, 4.622, 14.908], [-6.665, -1.533, 14.987], [-2.245, 1.536, 14.908], [0.038, 4.584, 14.739], [-4.462, -1.505, 14.698], [0.015, 1.576, 14.701], [-4.492, 1.503, 14.739], [-4.449, 0.0, 13.106], [0.0, 3.082, 13.106], [-4.449, 3.082, 13.106], [0.0, 0.0, 13.106], [-6.674, 0.0, 13.371], [-2.225, 3.082, 13.371], [-6.674, 3.082, 13.371], [-2.225, 0.0, 13.371], [-2.225, 4.624, 11.806], [-6.674, -1.541, 11.806], [-2.225, 1.541, 11.806], [-6.674, 1.541, 11.806], [-4.449, -1.541, 11.509], [0.0, 1.541, 11.509], [-4.449, 1.541, 11.509], [0.0, 4.624, 11.509], [0.0, 3.082, 10.0], [-4.449, 3.082, 10.0], [0.0, 0.0, 10.0], [-4.449, 0.0, 10.0], [-2.225, 3.082, 10.138], [-6.674, 3.082, 10.138], [-2.225, 0.0, 10.138], [-6.674, 0.0, 10.138], [-6.674, -1.541, 8.421], [-2.225, 1.541, 8.421], [-6.674, 1.541, 8.421], [-2.225, 4.624, 8.421], [0.0, 1.541, 8.517], [-4.449, 1.541, 8.517], [0.0, 4.624, 8.517], [-4.449, -1.541, 8.517], [-4.449, 3.082, 7.101], [0.0, 0.0, 7.101], [-4.449, 0.0, 7.101], [0.0, 3.082, 7.101], [-6.674, 3.082, 7.0], [-2.225, 0.0, 7.0], [-6.674, 0.0, 7.0], [-2.225, 3.082, 7.0]]}, "structure_after_dft": {"cell_A": [[0.0, 6.165, 0.0], [-8.899, -3.083, 0.0], [0.0, 0.0, 27.687]], "symbols": ["As", "As", "As", "As", "As", "As", "As", "As", "As", "As", "Ta", "Ta", "Ta", "Ta", "N", "N", "N", "N", "Ta", "Ta", "Ta", "Ta", "N", "N", "N", "N", "Ta", "Ta", "Ta", "Ta", "N", "N", "N", "N", "Ta", "Ta", "Ta", "Ta", "N", "N", "N", "N", "Ta", "Ta", "Ta", "Ta", "N", "N", "N", "N", "Ta", "Ta", "Ta", "Ta", "N", "N", "N", "N", "Ta", "Ta", "Ta", "Ta", "N", "N", "N", "N"], "positions_A": [[-8.705, 1.414, 18.373], [-6.671, 1.714, 19.691], [-4.64, 1.41, 18.372], [-3.201, 2.374, 20.083], [-6.676, 4.127, 19.28], [-4.742, 4.409, 20.724], [-0.982, 1.355, 18.689], [0.289, 1.321, 20.727], [-3.477, 4.437, 18.685], [-1.236, 5.457, 20.096], [-0.174, 0.088, 16.335], [-4.244, -0.041, 16.288], [-0.21, 3.043, 16.288], [-4.274, 3.168, 16.332], [-2.198, 0.0, 16.412], [-6.677, 0.061, 16.227], [-2.25, 3.084, 16.417], [-6.675, 3.062, 16.21], [-6.673, 1.556, 14.912], [-2.35, 4.639, 14.91], [-6.671, -1.51, 15.072], [-2.102, 1.56, 14.91], [-0.006, 4.62, 14.784], [-4.558, -1.535, 14.654], [0.109, 1.547, 14.656], [-4.444, 1.534, 14.784], [-4.449, 0.0, 13.082], [0.0, 3.082, 13.082], [-4.449, 3.082, 13.082], [0.0, 0.0, 13.082], [-6.674, 0.0, 13.35], [-2.225, 3.082, 13.35], [-6.674, 3.082, 13.35], [-2.225, 0.0, 13.35], [-2.225, 4.624, 11.768], [-6.674, -1.541, 11.768], [-2.225, 1.541, 11.768], [-6.674, 1.541, 11.768], [-4.449, -1.541, 11.496], [0.0, 1.541, 11.496], [-4.449, 1.541, 11.496], [0.0, 4.624, 11.496], [0.0, 3.082, 9.984], [-4.449, 3.082, 9.984], [0.0, 0.0, 9.984], [-4.449, 0.0, 9.984], [-2.225, 3.082, 10.133], [-6.674, 3.082, 10.133], [-2.225, 0.0, 10.133], [-6.674, 0.0, 10.133], [-6.674, -1.541, 8.45], [-2.225, 1.541, 8.45], [-6.674, 1.541, 8.45], [-2.225, 4.624, 8.45], [0.0, 1.541, 8.465], [-4.449, 1.541, 8.465], [0.0, 4.624, 8.465], [-4.449, -1.541, 8.465], [-4.449, 3.082, 7.102], [0.0, 0.0, 7.102], [-4.449, 0.0, 7.102], [0.0, 3.082, 7.102], [-6.674, 3.082, 7.006], [-2.225, 0.0, 7.006], [-6.674, 0.0, 7.006], [-2.225, 3.082, 7.006]]}}], "notes_on_the_results": {"notes": ["in the first cell, the atoms of the sheet's lowest plane differ in height by 0.8 Å, so the barriers are means over unlike places", "in the second cell, the atoms of the sheet's lowest plane differ in height by 0.9 Å, so the barriers are means over unlike places", "a bond in the sheet has changed by over 10%, so the barriers only say where the free sheet's edges would lie"]}, "run_times": ["starting structure from the learned potential PET-MAD, 2 runs (58 to 66 atoms): 41 to 69 s each on 16 vCPUs (AMD EPYC, Intel Xeon).", "r²SCAN+rVV10 relaxation in our DFT code, 2 runs (58 to 66 atoms): 640 to 857 s each on 16 vCPUs (Intel Xeon).", "r²SCAN+rVV10 single point in our DFT code, 2 runs (58 to 66 atoms): 90 to 208 s each on 16 vCPUs (AMD EPYC, Intel Xeon).", "r²SCAN+rVV10 single points on the whole and its two parts in our DFT code, 2 runs (58 to 66 atoms): 87 to 179 s each on 16 vCPUs (AMD EPYC, Intel Xeon)."]}